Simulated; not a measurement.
{"formula": "LaRu2Zn2C", "space_group": "P4/mmm", "property": "optical response and colour of a metal", "method": {"name": "r²SCAN", "program": "dft", "known_error": "In our tests on 21 metals, its reflectance near 633 nm missed the measured one by 4 percentage points in the median, but by 19 to 28 in copper, TiN and AuAl₂, and in an earlier test by 38 in VN."}, "notes": ["The spectrum is that of independent particles, without local fields or spin–orbit coupling. The free electrons' damping isn't calculated, but taken as 0.1 eV. The transitions between bands are smeared by 0.1 eV, and their lifetimes, which would smooth peaks and dips, are left out.", "A reflectance is a flat surface's at normal incidence, and the colour is that of its mirror reflection in daylight. They and ε are means over polarisations. The film is free-standing and has that mean ε, and the sunlight is AM1.5G. The sphere is far smaller than the wavelength, and a value for a range is a mean over photon energy.", "r²SCAN misplaces the f levels of La, so the transitions from or to them are unreliable.", "The lowest plasmon is taken as the first energy at which ε₁ rises through zero with an ε₂ under 2, or under 5 if that zero is sharp. The strongest peak of energy loss can lie far higher. Over 8 eV ε₁ often grazes zero, so the plasmon can be many eV wide, and another zero could have counted. Its energy hasn't been tested against measurement."], "structure": {"cell": {"a": 4.111, "c": 5.609}, "sites": [["La", "1a", 0, 0, 0], ["Ru", "2e", 0, 0.5, 0.5], ["Zn", "2h", 0.5, 0.5, 0.2245], ["C", "1b", 0, 0, 0.5]], "relaxed_in": "r²SCAN", "starting_structure": "a calculated one from the Alexandria database"}, "values": {"unscreened_plasma_energy_of_free_electrons_eV": 3.79, "least_unscreened_plasma_energy_over_polarisations_eV": 3.12, "polarisation_of_plasmon_and_onset": "across c", "lowest_plasmon_eV": 14.16, "interband_onset_eV": null, "reflectance_percent": {"450 nm": 47, "550 nm": 49, "633 nm": 50, "650 nm": 51}, "permittivity_at_633_nm": {"ε1": 0.98, "ε2": 17}, "interband_ε2": {"0.5 eV": 23, "0.75 eV": 34, "1 eV": 34, "1.25 eV": 30, "1.5 eV": 21, "2 eV": 16, "3 eV": 11, "5 eV": 5.8}, "colour_CIELAB": {"L*": 75, "a*": 0, "b*": 2, "C*": 2}, "sunlight_absorbed_by_an_opaque_piece_percent": 46, "daylight_through_a_10_nm_film_percent": 28, "width_of_hyperbolic_range_eV": 0.0, "absorption_of_a_small_sphere_in_water_um2_per_um3": {"400 to 700 nm": 16, "700 to 1350 nm": 5.4}, "mean_interband_ε2_from_800_to_2500_nm": 30}, "ground_state": {"method": "r²SCAN", "program": "dft", "energy_above_hull_meV_per_atom": 0, "magnetic_order": "none"}, "notes_on_the_results": {"notes": ["The free electrons' plasma energy is 3.79 eV (4.1 across c and 3.1 along c). The plasmon is given for light polarised across c, where the crystal conducts best. That polarisation's ε₁ first rises through zero at 0.77 eV, but with an ε₂ of 34 that is too damped to count as a plasmon. The lowest zero that is sharp, or has little loss, is the plasmon at 14.16 eV.", "Up to 8 eV, the mean ε₂ of the transitions between bands has local peaks of 36 at 0.9 eV, 15 at 3.8 eV and 7.6 at 6.3 eV. For light polarised across c, the ε₂ of the transitions between bands is already over 1 at 0.3 eV, the lowest energy that is looked at, so no onset is given. A clear window, in which it stays under 1 just above the plasmon, is looked for only where the plasmon lies under 5 eV.", "At 633 nm, depending on the polarisation, it reflects 49% across c and 51% along c, a contrast of 2 points.", "The absorption of a small sphere of it in water has no strong, clear peak between 0.5 and 5 eV, but rises to 78 μm² per μm³ by 5 eV. The sphere's plasmon needs ε₁ near −3.5 and a small ε₂.", "From 3.52 eV to 3.89 eV, ε₁ is negative for one polarisation and positive for another, and that is the widest of several such stretches. But to count as hyperbolic it has to be larger in size than ε₂ in both, and no such range is 0.05 eV wide. Within that stretch it comes nearest at 3.75 eV, where ε is 3.6 + 15i across c and −3.0 + 12i along c."]}, "run_times": {"this_property": ["r²SCAN single point with independent-particle optics (6 atoms, 640 k-points, 320-point k-mesh for the optics, 89 bands, k·p interpolation between the k-points): 49 s on 4 vCPUs (AMD EPYC)."]}}